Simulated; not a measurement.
{"series": "Binding of C₇H₃NO₄²⁻, to give M(III) with 1 × dipicolinate, at a net charge of +1", "what_changes": "the element M", "about": "These values are gathered from the members' own records, and the series may have further members that aren't given here. A pair of members is compared in the methods that have both. The methods disagree on it if two put it in opposite orders, each by more than any stated margin, and it's otherwise too close to tell if one is within that margin. Signs are counted likewise. A percentage is null where the mean size is within the margin. Agreement between methods doesn't show that they're right.", "quantities": [{"quantity": "log₁₀ K of binding, with 12 outer waters", "methods_and_checks": ["Single points in def2-TZVPD and SMD water, with any CCSD(T) in a local approximation (DLPNO) and near its basis limit, on B3LYP-D4's structures and vibrations of the lowest forms that a learned potential proposed, at 25 °C. Any CCSD(T) has ωB97M-V's outer waters. All methods share their arrangements, which scatter by about 6 kJ/mol a solute, so small differences between members may be chance. Against 553 binding constants that were measured, or follow from measured constants, ωB97M-V's values with 12 outer waters were 2.5 powers of ten off on average (50% of their mean size), with a mean error of +1.8. The other methods' average misses were: PBE0-D3(BJ) 3.3, r²SCAN-D4 2.9, CCSD(T) 2.5 (on 131). Between like-charged cases that differ only in the ion or the ligand, the 2741 changes were off by 67% of their measured mean size, and 92% of the 1754 of a power of ten or more had the right sign. Within one oxidation state, the 2708 changes were off by 67% of their measured mean size, and 92% of the 1736 of a power of ten or more had the right sign. The check of ωB97M-V, whose marks were 2 powers of ten, 50% and 85%, was missed."], "members": [{"member": "Al", "note": "[Al(H₂O)₆]³⁺ + C₇H₃NO₄²⁻ ⇌ [Al(C₇H₃NO₄)(H₂O)₃]⁺ + 3 H₂O. Its record lists a doubt.", "ωB97M-V": 11.4, "PBE0-D3(BJ)": 14.6, "r²SCAN-D4": 12.3, "CCSD(T)": 12.6}, {"member": "Fe", "note": "[Fe(H₂O)₆]³⁺ + C₇H₃NO₄²⁻ ⇌ [Fe(C₇H₃NO₄)(H₂O)₃]⁺ + 3 H₂O. Its record lists a doubt.", "ωB97M-V": 15.2, "PBE0-D3(BJ)": 19.2, "r²SCAN-D4": 18.1}, {"member": "Ga", "note": "[Ga(H₂O)₆]³⁺ + C₇H₃NO₄²⁻ ⇌ [Ga(C₇H₃NO₄)(H₂O)₃]⁺ + 3 H₂O. Its record lists a doubt.", "ωB97M-V": 13.5, "PBE0-D3(BJ)": 16.8, "r²SCAN-D4": 14.7}, {"member": "Ru", "note": "[Ru(H₂O)₆]³⁺ + C₇H₃NO₄²⁻ ⇌ [Ru(C₇H₃NO₄)(H₂O)₃]⁺ + 3 H₂O. Its record lists a doubt.", "ωB97M-V": 17.1, "PBE0-D3(BJ)": 21.1, "r²SCAN-D4": 22.5}, {"member": "In", "note": "[In(H₂O)₆]³⁺ + C₇H₃NO₄²⁻ ⇌ [In(C₇H₃NO₄)(H₂O)₄]⁺ + 2 H₂O. Its record lists a doubt.", "ωB97M-V": 16.3, "PBE0-D3(BJ)": 16.2, "r²SCAN-D4": 17.1}, {"member": "Ce", "note": "[Ce(H₂O)₈]³⁺ + C₇H₃NO₄²⁻ ⇌ [Ce(C₇H₃NO₄)(H₂O)₆]⁺ + 2 H₂O. Its record lists a doubt.", "ωB97M-V": 13.9, "PBE0-D3(BJ)": 14.0, "r²SCAN-D4": 14.9}], "agreement": {"margin": 0.5, "all methods": {"on_each_member's_sign": {"agree": 6, "disagree": 0}, "on_each_pair's_order": {"agree": 11, "disagree": 3, "too_close_to_tell": 1}}, "PBE0-D3(BJ) against ωB97M-V": {"on_each_member's_sign": {"agree": 6, "disagree": 0}, "on_each_pair's_order": {"agree": 11, "disagree": 3, "too_close_to_tell": 1}, "mean_difference": 2.42, "mean_absolute_difference_as_percent_of_the_mean_size": 16.8, "mean_absolute_difference_in_changes_between_members_as_percent_of_their_mean_size": 84.6}, "r²SCAN-D4 against ωB97M-V": {"on_each_member's_sign": {"agree": 6, "disagree": 0}, "on_each_pair's_order": {"agree": 13, "disagree": 1, "too_close_to_tell": 1}, "mean_difference": 2.03, "mean_absolute_difference_as_percent_of_the_mean_size": 14.0, "mean_absolute_difference_in_changes_between_members_as_percent_of_their_mean_size": 76.4}}}, {"quantity": "log₁₀ K of binding, with no outer waters", "methods_and_checks": ["Single points in def2-TZVPD and SMD water, with any CCSD(T) in a local approximation (DLPNO) and near its basis limit, on B3LYP-D4's structures and vibrations of the lowest forms that a learned potential proposed, at 25 °C. Each species' form was chosen by ωB97M-V, allowing for outer waters, and so needn't be its lowest without them, or in another method. Against 553 binding constants that were measured, or follow from measured constants, ωB97M-V's values with no outer waters were 9.3 powers of ten off on average (185% of their mean size), with a mean error of +9.3. The other methods' average misses were: PBE0-D3(BJ) 10.0, r²SCAN-D4 10.1, LC-ωPBE-D3(BJ) 10.4, CCSD(T) 9.1 (on 188). Between like-charged cases that differ only in the ion or the ligand, the 2741 changes were off by 121% of their measured mean size, and 93% of the 1754 of a power of ten or more had the right sign. Within one oxidation state, the 2708 changes were off by 120% of their measured mean size, and 93% of the 1736 of a power of ten or more had the right sign. The check of ωB97M-V, whose marks were 2 powers of ten, 50% and 85%, was missed."], "members": [{"member": "Al", "note": "[Al(H₂O)₆]³⁺ + C₇H₃NO₄²⁻ ⇌ [Al(C₇H₃NO₄)(H₂O)₃]⁺ + 3 H₂O. Its record lists a doubt.", "ωB97M-V": 28.0, "PBE0-D3(BJ)": 29.1, "r²SCAN-D4": 27.8, "LC-ωPBE-D3(BJ)": 30.0, "CCSD(T)": 29.2}, {"member": "Fe", "note": "[Fe(H₂O)₆]³⁺ + C₇H₃NO₄²⁻ ⇌ [Fe(C₇H₃NO₄)(H₂O)₃]⁺ + 3 H₂O. Its record lists a doubt.", "ωB97M-V": 32.7, "PBE0-D3(BJ)": 34.7, "r²SCAN-D4": 35.3, "LC-ωPBE-D3(BJ)": 35.2}, {"member": "Ga", "note": "[Ga(H₂O)₆]³⁺ + C₇H₃NO₄²⁻ ⇌ [Ga(C₇H₃NO₄)(H₂O)₃]⁺ + 3 H₂O. Its record lists a doubt.", "ωB97M-V": 29.9, "PBE0-D3(BJ)": 31.0, "r²SCAN-D4": 30.1, "LC-ωPBE-D3(BJ)": 31.8}, {"member": "Ru", "note": "[Ru(H₂O)₆]³⁺ + C₇H₃NO₄²⁻ ⇌ [Ru(C₇H₃NO₄)(H₂O)₃]⁺ + 3 H₂O. Its record lists a doubt.", "ωB97M-V": 35.7, "PBE0-D3(BJ)": 39.0, "r²SCAN-D4": 41.0, "LC-ωPBE-D3(BJ)": 37.3}, {"member": "In", "note": "[In(H₂O)₆]³⁺ + C₇H₃NO₄²⁻ ⇌ [In(C₇H₃NO₄)(H₂O)₄]⁺ + 2 H₂O. Its record lists a doubt.", "ωB97M-V": 28.3, "PBE0-D3(BJ)": 28.3, "r²SCAN-D4": 29.1, "LC-ωPBE-D3(BJ)": 28.6}, {"member": "Ce", "note": "[Ce(H₂O)₈]³⁺ + C₇H₃NO₄²⁻ ⇌ [Ce(C₇H₃NO₄)(H₂O)₆]⁺ + 2 H₂O. Its record lists a doubt.", "ωB97M-V": 19.7, "PBE0-D3(BJ)": 19.5, "r²SCAN-D4": 20.7, "LC-ωPBE-D3(BJ)": 20.0}], "agreement": {"margin": 0.5, "all methods": {"on_each_member's_sign": {"agree": 6, "disagree": 0}, "on_each_pair's_order": {"agree": 14, "disagree": 1}}, "PBE0-D3(BJ) against ωB97M-V": {"on_each_member's_sign": {"agree": 6, "disagree": 0}, "on_each_pair's_order": {"agree": 14, "disagree": 0, "too_close_to_tell": 1}, "mean_difference": 1.22, "mean_absolute_difference_as_percent_of_the_mean_size": 4.4, "mean_absolute_difference_in_changes_between_members_as_percent_of_their_mean_size": 24.6}, "r²SCAN-D4 against ωB97M-V": {"on_each_member's_sign": {"agree": 6, "disagree": 0}, "on_each_pair's_order": {"agree": 14, "disagree": 0, "too_close_to_tell": 1}, "mean_difference": 1.62, "mean_absolute_difference_as_percent_of_the_mean_size": 5.8, "mean_absolute_difference_in_changes_between_members_as_percent_of_their_mean_size": 36.5}, "LC-ωPBE-D3(BJ) against ωB97M-V": {"on_each_member's_sign": {"agree": 6, "disagree": 0}, "on_each_pair's_order": {"agree": 14, "disagree": 0, "too_close_to_tell": 1}, "mean_difference": 1.43, "mean_absolute_difference_as_percent_of_the_mean_size": 4.9, "mean_absolute_difference_in_changes_between_members_as_percent_of_their_mean_size": 17.1}}}, {"quantity": "the product's shortest bond from the centre to that ligand, in Å", "methods_and_checks": ["B3LYP-D4 in C-PCM water, with no outer waters. Each species' form was chosen by ωB97M-V, allowing for outer waters, and so needn't be its lowest without them, or in another method."], "members": [{"member": "Al", "note": "In [Al(C₇H₃NO₄)(H₂O)₃]⁺.", "B3LYP-D4": 1.896}, {"member": "Fe", "note": "In [Fe(C₇H₃NO₄)(H₂O)₃]⁺.", "B3LYP-D4": 1.999}, {"member": "Ga", "note": "In [Ga(C₇H₃NO₄)(H₂O)₃]⁺.", "B3LYP-D4": 1.979}, {"member": "Ru", "note": "In [Ru(C₇H₃NO₄)(H₂O)₃]⁺.", "B3LYP-D4": 1.967}, {"member": "In", "note": "In [In(C₇H₃NO₄)(H₂O)₄]⁺.", "B3LYP-D4": 2.243}, {"member": "Ce", "note": "In [Ce(C₇H₃NO₄)(H₂O)₆]⁺.", "B3LYP-D4": 2.461}]}]}